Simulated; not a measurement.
{"formula": "Ra2SrTi3O9", "space_group": "Cmm2", "property": "refractive index and optical absorption", "method": {"name": "r²SCAN by independent particles, moved to HSE06's gap, without excitons, local fields, phonons or spin–orbit coupling", "program": "dft", "known_error": "In our tests on 54 crystals with direct gaps over 1.2 eV, it missed the refractive index measured below the gap by 3% on average, while Abbe numbers were about a quarter too high, and absorption near the edge was often only half the measured."}, "notes": ["The onsets share the error of HSE06's gap. In our tests on 25 oxides of early transition metals to which it gave 2 to 4 eV, HSE06 missed the measured gap, mostly an edge of absorption, by 0.4 eV on average, and was usually too wide.", "The remaining notes are on the crystal's structure and ground state.", "Nearly all the compounds of Ra from which the hull is built are copies of like elements' compounds, so a missing competing phase is likelier than usual.", "The gap in r²SCAN is typically 20 to 30% too narrow, by our tests."], "caution": "Some of these results are doubtful; see the notes after them.", "structure": {"cell": {"a": 5.621, "b": 16.806, "c": 4.193}, "sites": [["Ra", "4e", 0, 0.3324, 0], ["Sr", "2a", 0, 0, 0.0282], ["Ti", "2b", 0, 0.5, 0.522], ["Ti", "4e", 0, 0.1634, 0.5229], ["O", "2b", 0, 0.5, 0.9516], ["O", "4c", 0.25, 0.25, 0.483], ["O", "4e", 0, 0.1598, 0.9532], ["O", "8f", 0.2462, 0.0811, 0.4691]], "relaxed_in": "r²SCAN", "starting_structure": "a guess, made by putting other elements into another crystal's structure, with its cell estimated from like compounds, by learned potentials and a fit to DFT's volumes"}, "values": {"refractive_index_at_long_wavelengths": 2.2, "electronic_permittivity": 4.85, "refractive_index_at_589_nm": 2.28, "refractive_index_at_589_nm_by_polarisation": {"along a": 2.31, "along b": 2.3, "along c": 2.22}, "birefringence_at_long_wavelengths": 0.062, "birefringence_at_589_nm": 0.087, "abbe_number": 21, "onset_of_direct_absorption_at_1_per_μm_eV": 3.85, "onset_above_band_gap_eV": 0.49, "onset_of_direct_absorption_at_10_per_μm_eV": 4.12, "direct_absorption_at_589_nm_per_μm": 0, "efficiency_of_an_ideal_solar_cell_0.5_μm_thick_by_direct_absorption_percent": 0.5}, "ground_state": {"method": "r²SCAN", "program": "dft", "energy_above_hull_meV_per_atom": 17, "magnetic_order": "none"}, "notes_on_the_results": {"notes": ["Every transition is moved up by 1.10 eV, which makes the least direct gap 3.56 eV, as in HSE06. The band gap in HSE06 is 3.35 eV, and without phonons nothing is absorbed between the two.", "The transition across r²SCAN's least direct gap, at Γ, is weak: its Kane energy 2|p|²/m is 0.20 eV, as a mean over polarisations (0.59 along a, 0.00 along b and 0.00 along c). The first transition at that point whose mean Kane energy is 1 eV or more lies 0.31 eV higher.", "Some polarisation reaches 1 per μm at 3.59 eV, and at 4.57 eV all of them do, a spread of 0.98 eV. By axis, it is first reached at 3.59 eV along a, 3.86 eV along b and 4.57 eV along c.", "Up to 11 eV, the mean ε₂, smoothed by 0.1 eV, has peaks of 9.0 at 5.8 eV, 3.5 at 7.1 eV and 4.0 at 8.9 eV.", "Spin–orbit coupling, which is left out, narrows the least direct gap by 0.07 eV, and may move the onsets by as much."]}, "run_times": {"this_property": ["HSE06 single point with band energies (15 atoms, 48 k-points, bands at 2 k-points): 29 s on 16 vCPUs (Intel Xeon).", "r²SCAN single point with independent-particle optics, 2 runs (15 atoms, 105 k-points): 55 s (1 k-point for the optics, 52 empty bands) and 11 min (74 empty bands, k·p interpolation between the k-points) on 4 vCPUs (Intel Xeon).", "Together these used 56 vCPU-minutes."]}}